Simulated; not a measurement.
{"formula": "MnIr5Zn2B2", "space_group": "P4/mbm", "property": "magnetic ground state among collinear orders", "method": {"name": "r²SCAN", "program": "dft", "known_error": "On metals of V to Ni other than oxides and halides in our tests, it told rightly whether a magnet has a net moment or is an antiferromagnet in 82 of 96, made strong magnets' net moments 14% too large on average, and gave moments to 13 of 22 that have no magnetic order. Its competing phases and elements may have used any of our builds. Put on one zero, their energies agreed within 0.13 meV per atom in nine of ten, but about one magnetic run in fifty ended in another state."}, "notes": ["The moments are spins alone, and a site's is that within a sphere whose radius is about 0.4 of its atom's shortest bond.", "A label such as Ir2 counts that element's sites, in the structure's order.", "The values with spin–orbit coupling rest on a further run, with no atom moved and the spins started along c. All the others leave it out.", "Plain r²SCAN's moments in the antiferromagnetic metals that we tested were about right where the measured ones are large, but 1 to 2 μB too high where those are about 2 μB or less. Plain r²SCAN also gives moments, small or large, to many metals that have no magnetic order."], "caution": "Some of these results are doubtful; see the notes after them.", "structure": {"cell": {"a": 9.381, "c": 2.877}, "sites": [["Mn", "2a", 0, 0, 0], ["Ir", "2c", 0, 0.5, 0.5], ["Ir", "8j", 0.0747, 0.2133, 0.5], ["Zn", "4g", 0.1773, 0.6773, 0], ["B", "4g", 0.3745, 0.8745, 0]], "relaxed_in": "r²SCAN", "starting_structure": "a calculated one from the Alexandria database"}, "values": {"magnetic_order": "antiferromagnetic", "kind_of_order_is_decided_in_this_method": true, "net_moment_μB_per_formula_unit": 0.0, "site_moments_μB": {"Mn": [3.4, -3.4], "Ir2": [0.05, -0.05, 0.0]}, "with_spin_orbit": {"sizes_of_spin_moments_μB": {"Mn": 3.38}}, "without_it_on_the_same_k_points": {"sizes_of_spin_moments_μB": {"Mn": 3.39}}, "list_of_orders": [{"order": "the ground state's order (spins opposed in half of the Mn–Mn pairs at 2.89 Å and all at 6.62 Å)", "energy_meV_per_magnetic_atom": -132}, {"order": "spins opposed in all of the Mn–Mn pairs at 2.89 Å and all at 6.62 Å", "energy_meV_per_magnetic_atom": -52}, {"order": "spins opposed in none of the Mn–Mn pairs at 2.89 Å and all at 6.62 Å", "energy_meV_per_magnetic_atom": -51}, {"order": "spins opposed in none of the Mn–Mn pairs at 2.89 Å and half at 6.62 Å", "energy_meV_per_magnetic_atom": -37}, {"order": "parallel spins", "energy_meV_per_magnetic_atom": 0}]}, "ground_state": {"method": "r²SCAN", "program": "dft", "energy_above_hull_meV_per_atom": 73}, "notes_on_the_results": {"notes": ["By their coarse meshes of k-points, the list's energies can be several meV off.", "Spins are opposed in half of the Mn–Mn pairs at 2.88 Å.", "This is the lowest state found from seven collinear starts. The list's distances and energies, per Mn, are from rougher runs with fewer k-points, on the structure relaxed from parallel spins. With the two compared states relaxed and with the full k-points, this state lies 134 meV per Mn below parallel spins. The list leaves out further states, from −33 up."]}}